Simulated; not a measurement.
{"formula": "NaTlSrF6", "space_group": "P-31c", "property": "relaxed structure and formation energy", "method": {"name": "r²SCAN", "program": "our DFT code", "known_error": "On oxides and halides in our tests, it missed measured formation enthalpies by 0.07 eV per atom and volumes by 1% on average. Its competing phases and elements may have used any of our builds. Put on one zero, their energies agreed within 0.13 meV per atom in nine of ten, but about one magnetic run in fifty ended in another state."}, "notes": ["A learned potential took the relaxation's first steps, and DFT finished it. No distortion of lower symmetry was looked for, except any that an order of spins or orbitals brings, so the crystal may be unstable against one.", "The values with spin–orbit coupling rest on a further run, with no atom moved. All the others leave it out. In our tests on six compounds, our DFT code and VASP differed by 0.01 eV per atom on average in the coupling's effect on the formation energy.", "The hull is built from a list of measured and predicted phases of these elements, in the same method. Most of those were relaxed by a learned potential and then loosely by DFT, which in a few left the potential's cell as it was.", "Without spin–orbit coupling, which lowers free atoms of Tl, Pb, Bi and Po, the cohesive energy is too high.", "Through its 6 F, Na shares edges with 3 Tl, and corners with 6 Sr. Through its 6 F, Tl shares edges with 3 Na, and corners with 6 Sr. Through its 6 F, Sr shares corners with 6 Na and 6 Tl.", "The formation energy is relative to bcc Na, hcp Tl, fcc Sr (ferromagnetic in r²SCAN, unlike the real metal; the moments lower that metal by about 8 meV per Sr atom) and F₂ molecules.", "Our list of phases has no other structure of this formula, so none was compared.", "The gap of a halide in r²SCAN is typically 25 to 35% too narrow, by our tests."], "structure": {"cell": {"a": 5.77, "c": 10.319}, "sites": [["Na", "2c", "1/3", "2/3", 0.25], ["Tl", "2d", "2/3", "1/3", 0.25], ["Sr", "2b", 0, 0, 0], ["F", "12i", 0.0144, 0.3523, 0.6361]], "relaxed_in": "r²SCAN", "before_relaxation": {"source": "a calculated one from the Alexandria database", "space_group": "P-31c", "cell": {"a": 5.859, "c": 10.429}, "sites": [["Na", "2c", "1/3", "2/3", 0.25], ["Tl", "2d", "2/3", "1/3", 0.25], ["Sr", "2b", 0, 0, 0], ["F", "12i", 0.0172, 0.3529, 0.6354]]}}, "values": {"formation_energy_eV_per_atom": -2.955, "energy_above_hull_meV_per_atom": 52, "cohesive_energy_eV_per_atom": 4.09, "band_gap_eV": 4.46, "gap_is_direct": true, "least_direct_gap_eV": 4.46, "density_g_per_cm3": 4.79, "volume_Å3_per_atom": 16.53, "magnetic_order": "none", "formation_energy_with_spin_orbit_eV_per_atom": -2.94, "band_gap_with_spin_orbit_eV": 4.44, "least_direct_gap_with_spin_orbit_eV": 4.44, "dimensions_of_bonding": 3, "is_polar": false, "nearest_neighbours_Å": {"Tl–F": 2.17, "Na–F": 2.28, "Sr–F": 2.44}, "neighbours": {"Na": "6 F at 2.28 Å [NaF₆ octahedron, angles 81 to 96°]", "Tl": "6 F at 2.17 Å [TlF₆ octahedron, angles 86 to 93°]", "Sr": "6 F at 2.44 Å [SrF₆ octahedron]", "F": "1 Tl at 2.17 Å, 1 Na at 2.28 Å and 1 Sr at 2.44 Å"}, "shortest_distances_of_other_pairs_Å": {"Na–Tl": 3.33}, "lowest_mixture_of_other_formulas": [{"formula": "TlSr2F7", "space_group": "P2_1/c", "share_of_atoms": 0.556, "formation_energy_eV_per_atom": -3.385, "structure_is_by_analogy": true}, {"formula": "Na2TlF5", "space_group": "Pnma", "share_of_atoms": 0.444, "formation_energy_eV_per_atom": -2.532, "structure_is_by_analogy": true}], "energy_above_that_mixture_meV_per_atom": 52}, "notes_on_the_results": {"notes": ["No moments survive from a start with parallel spins.", "The band gap is direct, at Γ."]}, "run_times": {"relaxation_and_ground_state": ["The learned potential PET-MAD, first guess at the structure, which DFT may not use (18 atoms): 11 s on 4 vCPUs (AMD EPYC).", "Our DFT code, r²SCAN single point, 3 runs (18 atoms): from 11 s (32 k-points) to 38 s (196 k-points) on 4 vCPUs (Intel Xeon), summing to 65 s.", "Our DFT code, r²SCAN relaxation (18 atoms, 48 k-points, 5 steps): 16 s on 4 vCPUs (Intel Xeon).", "Our DFT code, r²SCAN single point with band energies (18 atoms, 48 k-points, bands at 38 k-points): 8 s on 16 vCPUs (Intel Xeon).", "Our DFT code, r²SCAN single point with band energies, 2 runs (18 atoms, 48 k-points): 11 s (bands at 12 k-points) and 13 s (bands at 15 k-points) on 4 vCPUs (Intel Xeon).", "Our DFT code, r²SCAN+SOC single point with band energies (18 atoms, 32 k-points, bands at 8 k-points): 18 s on 16 vCPUs (Intel Xeon).", "Together these used 15 vCPU-minutes."]}}